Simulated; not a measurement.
{"formula": "CaPd2Al9", "space_group": "I4_1/amd", "property": "electric field gradients and quadrupole couplings", "method": {"name": "r²SCAN", "program": "our DFT code", "known_error": "In our tests on 74 crystals, 83 quadrupole couplings of various elements lay typically 10% from the measured ones, and within 25% four times in five, though small ones can be far off."}, "notes": ["The gradients are for atoms at rest. Vzz is the tensor's principal value of largest size. A coupling is the size of eQVzz/h, for the isotope's tabulated quadrupole moment Q (Stone, IAEA, INDC(NDS)-0833, 2021). A site's number counts its element's sites in the structure's order.", "The gradient at Pd is what is left of large parts that cancel. In our repeats of gradients over 0.3 × 10²¹ V/m² that passed our other checks, our DFT code's and VASP's sizes differed by over a quarter at 3 of 36 sites of Pd and 12 of 55 of Pt."], "caution": "Some of these results are doubtful; see the notes after them.", "structure": {"origin_choice": 2, "cell": {"a": 10.778, "c": 7.044}, "sites": [["Ca", "4a", 0, 0.75, 0.125], ["Pd", "8d", 0, 0, 0.5], ["Al", "4b", 0, 0.25, 0.375], ["Al", "32i", 0.1222, 0.049, 0.182]], "relaxed_in": "r²SCAN", "starting_structure": "a calculated one from the Alexandria database"}, "values": {"sites": {"Ca": {"Vzz_1e21_V_per_m2": -0.53, "asymmetry": 0.0, "isotope": "43Ca", "quadrupole_coupling_size_MHz": 0.526, "highest_NQR_line_MHz": 0.113}, "Pd": {"Vzz_1e21_V_per_m2": 1.78, "asymmetry": 0.48, "isotope": "105Pd", "quadrupole_coupling_size_MHz": 28.5, "highest_NQR_line_MHz": 8.21}, "Al1": {"Vzz_1e21_V_per_m2": -0.16, "asymmetry": 0.0, "Vzz_axis": "along c", "isotope": "27Al", "quadrupole_coupling_size_MHz": 0.572, "highest_NQR_line_MHz": 0.172}, "Al2": {"Vzz_1e21_V_per_m2": -1.0, "asymmetry": 0.51, "Vzz_axis": "at 45° to its shortest bond (to Pd)", "isotope": "27Al", "quadrupole_coupling_size_MHz": 3.55, "highest_NQR_line_MHz": 1.02}}}, "ground_state": {"method": "r²SCAN", "program": "our DFT code", "energy_above_hull_meV_per_atom": 50, "magnetic_order": "none"}, "notes_on_the_results": {"notes": ["At Al1, a coarser mesh of k-points changes the gradient by 9%.", "By Löwdin's projections, Al1's p orbital along the axis of Vzz holds 0.77 electrons, and the two across it 0.71 each on average; Al2's p orbital along the axis of Vzz holds 0.78 electrons, and the two across it 0.73 each on average. These counts move charge from anions to cations, so they compare only between sites with like neighbours, and to about 0.03 electron. In our tests an imbalance of under 0.2 electron followed the gradient poorly.", "At Ca and Pd, a coarser mesh of k-points may change the gradient by up to a quarter, or by 0.04 × 10²¹ V/m² where it is small."]}, "run_times": {"this_property": ["Our DFT code, r²SCAN single point with electric field gradients, 2 runs (24 atoms): 6 s (500 k-points) and 10 s (256 k-points) on 16 vCPUs.", "Our DFT code, r²SCAN single point (24 atoms, 256 k-points): 22 s on 16 vCPUs (Intel Xeon).", "Together these used 10 vCPU-minutes."]}}